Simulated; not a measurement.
{"formula": "Y2Rh6P", "space_group": "Fm-3m", "property": "electric field gradients and quadrupole couplings", "method": {"name": "r²SCAN", "program": "dft", "known_error": "In our tests on 74 crystals, 83 quadrupole couplings of various elements lay typically 10% from the measured ones, and within 25% four times in five, though small ones can be far off."}, "notes": ["The gradients are for atoms at rest. Vzz is the tensor's principal value of largest size."], "structure": {"cell": {"a": 8.356}, "sites": [["Y", "8c", 0.25, 0.25, 0.25], ["Rh", "24e", 0.2665, 0, 0], ["P", "4a", 0, 0, 0]], "relaxed_in": "r²SCAN", "starting_structure": "a calculated one from the Alexandria database"}, "values": {"sites": {"Y": {"Vzz_1e21_V_per_m2": 0.0}, "Rh": {"Vzz_1e21_V_per_m2": -1.59, "asymmetry": 0.0, "Vzz_axis": "along ⟨100⟩ (towards a neighbouring P)"}, "P": {"Vzz_1e21_V_per_m2": 0.0}}}, "ground_state": {"method": "r²SCAN", "program": "dft", "energy_above_hull_meV_per_atom": 0, "magnetic_order": "none"}, "notes_on_the_results": {"notes": ["Among the atoms of Rh, Vzz lies along 3 different directions.", "By Löwdin's projections, Rh's d orbitals hold 8.38 electrons, and dxy + dx²−y² − (dxz + dyz)/2 − dz² is +0.25, with z along the axis of Vzz. These counts move charge from anions to cations, so they compare only between sites with like neighbours, and to about 0.03 electron. A positive imbalance makes Vzz more positive, but uneven p orbitals, which aren't counted, often outweigh it."]}, "run_times": {"this_property": ["r²SCAN single point with electric field gradients, 2 runs (9 atoms): 16 s (11×11×11 k-mesh) and 25 s (14×14×14 k-mesh) on 4 vCPUs (AMD EPYC).", "r²SCAN single point (9 atoms, 9×9×9 k-mesh): 11 s on 4 vCPUs (AMD EPYC).", "Together these used 3.5 vCPU-minutes."]}}